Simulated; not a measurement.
{"formula": "Mn2VAl", "space_group": "Fm-3m", "property": "magnetic ground state among collinear orders", "method": {"name": "r²SCAN", "program": "dft", "known_error": "On metals of V to Ni other than oxides and halides in our tests, it told rightly whether a magnet has a net moment or is an antiferromagnet in 82 of 96, made strong magnets' net moments 14% too large on average, and gave moments to 13 of 22 that have no magnetic order."}, "notes": ["The moments are spins alone, and a site's is that within a sphere whose radius is about 0.4 of its atom's shortest bond.", "The polarisation is averaged over about 0.1 eV.", "Moments that are too large can reverse the polarisation's sign, as they do in iron.", "In our tests r²SCAN made most magnetic metals' net moments too large, a few by over half. A weak moment can be several times too large, and even a large one may not be real.", "r²SCAN's large moments on Mn made several metals' volumes over 5% too large in our tests."], "caution": "Some of these results are doubtful; see the notes after them.", "values": {"magnetic_order": "ferrimagnetic", "kind_of_order_is_decided_in_this_method": true, "net_moment_μB_per_formula_unit": 4.18, "magnetisation_T": 0.88, "site_moments_μB": {"Mn": 3.29, "V": -2.02, "Al": -0.05}, "spin_polarisation_at_fermi_level_percent": 12, "list_of_orders": [{"order": "the ground state's order (spins opposed in all of the Mn–V pairs at 2.62 Å and none of the Mn–Mn pairs at 3.03 Å)", "energy_meV_per_magnetic_atom": 0}, {"order": "spins opposed in 3/4 of the Mn–V pairs at 2.62 Å and half of the Mn–Mn pairs at 3.03 Å (1.5 μB on V)", "energy_meV_per_magnetic_atom": 198}, {"order": "spins opposed in 2/3 of the Mn–Mn pairs at 3.03 Å (no moment on V)", "energy_meV_per_magnetic_atom": 279}]}, "measured": ["The measured magnetic order is ferrimagnetic, by neutron diffraction (quoted by Şaşıoğlu et al., arXiv:cond-mat/0504679, 2005).", "The measured net moment is 1.94 μB per formula unit, at 5 K, by magnetisation measurements (quoted by Şaşıoğlu et al., arXiv:cond-mat/0504679, 2005).", "The measured ordered moment of its Mn atoms is 1.5 ± 0.3 μB, by neutron diffraction (quoted by Şaşıoğlu et al., arXiv:cond-mat/0504679, 2005).", "The measured ordered moment of its V atoms is 0.9 μB, by neutron diffraction (quoted by Şaşıoğlu et al., arXiv:cond-mat/0504679, 2005).", "A real order can be non-collinear, or repeat over a longer distance than any of the few arrangements that are calculated.", "A measured moment includes the orbital part, which a calculation without spin–orbit coupling leaves out.", "An ordered moment that is measured by neutrons includes the orbital part, and in an antiferromagnet is lowered by zero-point fluctuations of the spins, while a calculated one is the spin within a sphere.", "Measured: ordered moment 1.5 μB (L21, for Mn, 298 K, neutron powder diffraction).", "Measured: saturation moment per atom 0.485 μB (L21, 5 K).", "Measured: saturation moment per atom 0.475 μB (4.2 K, magnetisation).", "Measured: saturation moment per atom 0.455 μB (L2_1).", "Measured: saturation moment per atom 0.4575 μB (polycrystal, 5 K, SQUID VSM magnetisation)."], "structure": {"cell": {"a": 6.055}, "sites": [["Mn", "8c", 0.25, 0.25, 0.25], ["V", "4a", 0, 0, 0], ["Al", "4b", 0.5, 0.5, 0.5]], "relaxed_in": "r²SCAN", "starting_structure": "a calculated one from the Materials Project"}, "ground_state": {"method": "r²SCAN", "program": "dft", "energy_above_hull_meV_per_atom": 0}, "notes_on_the_results": {"notes": ["By their coarse meshes of k-points, the list's energies can be several meV off.", "Spins are opposed in all of the Mn–V pairs at 2.62 Å and in none of the Mn–Mn pairs at 3.03 Å.", "This is the lowest state found from seven collinear starts. The list's distances and energies, per Mn or V atom, are from rougher runs with fewer k-points, on the structure relaxed from parallel spins. Some spins of a parallel start turned over by themselves, so there is no relaxed parallel state to compare with. The list leaves out further states, from +327 up."]}}